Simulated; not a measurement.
{"formula": "In2Ti2O7", "space_group": "C2/m", "property": "point defect", "of": {"defect": "Mg on In's site"}, "method": {"name": "HSE06 supercell at one k-point, with the atoms held where r²SCAN left them after a search in PBEsol, and corrected for its size", "program": "VASP 6.6.1, with our DFT code for the band gap and the permittivities, and pydefect 0.10.1 for the correction", "known_error": "Only two deep acceptors' levels were checked, which were 0.06 and 0.13 eV deeper than measured; it binds localised holes less deeply than our study in r²SCAN, by up to 2 eV in the widest gaps."}, "notes": ["Charges from +3 to −1 were calculated, in a supercell of 66 atoms whose images lie 10.4 Å apart. There, at one mean-value k-point, away from Γ, VASP relaxed 15 defect structures with PBEsol, and then, with r²SCAN, the best at each charge that the defect held. A relaxation stops, often at its first step in the second functional, once it is predicted to gain under 4 meV more in the first or 8 meV in the second, and that gain is counted. One that runs out of steps may have up to 50 meV left. The size correction (after Kumagai and Oba) uses a static permittivity of 10.6 to 18.1 by axis.", "Only the nearest neighbours are listed, so longer bonds may be left out.", "In such a compound of Ti, HSE06's gap may be too wide as well as too narrow, and the levels' depths err with it.", "The remaining notes are on the crystal's structure and ground state.", "In a wide-gap oxide of Ti, V, Nb, Ta, Mo or W, the gap in r²SCAN is typically 0 to 15% below the measured edge of absorption, by our tests."], "caution": "Some of these results are doubtful; see the notes after them.", "values": {"host_band_gap_eV": 4.86, "stable_charges": null, "transition_levels": [{"charges": "+2/-1", "above_valence_band_eV": null, "below_conduction_band_eV": null}]}, "structure": {"cell": {"a": 6.493, "b": 9.064, "c": 5.208, "beta": 100.72}, "sites": [["In", "4g", 0, 0.3117, 0], ["Ti", "4i", 0.2501, 0, 0.3994], ["O", "2c", 0, 0, 0.5], ["O", "4i", 0.429, 0, 0.7271], ["O", "8j", 0.2322, 0.1699, 0.2062]], "relaxed_in": "r²SCAN", "starting_structure": "a calculated one, made by putting other elements into a structure from the Materials Project or the Crystallography Open Database and relaxing it with the learned potential PET-OMat"}, "ground_state": {"method": "r²SCAN", "program": "our DFT code", "energy_above_hull_meV_per_atom": 33, "magnetic_order": "none"}, "notes_on_the_results": {"notes": ["VASP then ran HSE06 on four of the defect's structures and on the perfect cell, with the atoms held. Those are the states that were stable in r²SCAN or might become so, and the hybrid hasn't tested any other charge. The valence-band top is the perfect cell's highest level, moved by r²SCAN's step from its k-point to the true top, and the gap of 4.9 eV is HSE06's by our DFT code.", "The study in r²SCAN has these doubts. The closed shell at a charge of +1 came out unstable beside a stable open one, from whose structure it wasn't started. So a lower form or spin of it may have been missed, and its energy and levels aren't settled. By this method a hole also traps itself in the perfect crystal, by 0.47 eV, so no more than the rest of its depth binds it to the defect. The hybrid ran only on its structures, so a level beside a charge of +1 isn't settled here either.", "As the Fermi level rises through the gap, the defect's charge seems to go from +2 to −1. (+2/−1) isn't settled, and came out 0.94 eV above the valence-band top and 3.92 eV below the conduction-band bottom. It takes more than one electron at once (negative U), and there the charge +1 lies 0.22 eV higher and 0 lies 0.10 eV higher.", "Counting from the valence-band top, the study from r²SCAN's energies, in the same gap, has (+2/0) at 0.75 eV; (0/−1) at 1.01 eV. That study's energy at a charge of 0 isn't plain r²SCAN's, whose self-interaction tends to spread a carrier. The trapped hole's energy is taken from its orbital, as calculated in the same structure without that carrier. Not all of that study's levels are settled.", "At a charge of −1, it has 6 O at 2.07 to 2.18 Å, where In had 6 O at 2.12 to 2.21 Å. At a charge of +2, with one unpaired electron and 95% of the atoms' spin on two O, it has 6 O at 1.94 to 2.16 Å, where In had 6 O at 2.12 to 2.21 Å, and lies 0.5 Å off the site, and one O atom has moved 1.3 Å off its site, and two O have formed a bond of 1.34 Å.", "At a charge of +2, HSE06 leaves a force of 1.3 eV/Å, net of any in the perfect cell, on an atom, so that state might gain up to some tenths of an eV by relaxing. With self-interaction taken out, the study in r²SCAN traps a hole 1.01 eV from the valence-band top, at a charge of 0. Methods can differ by half an eV or more on such a carrier, even on one structure."]}, "run_times": {"this_property": ["Our DFT code, r²SCAN single point (11 atoms, 64 k-points): 7 s on 4 vCPUs (AMD EPYC).", "Our DFT code, HSE06 single point with band energies (11 atoms, 36 k-points, bands at 5 k-points): 35 s on 16 vCPUs (AMD EPYC).", "Our DFT code, r²SCAN single point with band energies (11 atoms, 144 k-points, bands at 4 k-points): 9 s on 4 vCPUs (AMD EPYC).", "Our DFT code, r²SCAN DFPT Γ-point phonons, permittivity and Born charges with their ground state (11 atoms, 64 k-points, further k-points of its own for the field's response): 20 s on 16 vCPUs (AMD EPYC).", "pydefect, finite-size charge corrections, 26 runs: 1 to 3 s each on 4 vCPUs, summing to 63 s.", "Its runs, timed or not, include those on the perfect crystal, and the semilocal search for the defect's structures."]}}